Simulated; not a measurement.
{"formula": "Sr2Pd4In3Bi", "space_group": "P-4m2", "property": "electric field gradients and quadrupole couplings", "method": {"name": "r²SCAN", "program": "our DFT code", "known_error": "In our tests on 74 crystals, 83 quadrupole couplings of various elements lay typically 10% from the measured ones, and within 25% four times in five, though small ones can be far off."}, "notes": ["The gradients are for atoms at rest. Vzz is the tensor's principal value of largest size. A coupling is the size of eQVzz/h, for the isotope's tabulated quadrupole moment Q (Stone, IAEA, INDC(NDS)-0833, 2021, and for Bi arXiv:2503.19488). A site's number counts its element's sites in the structure's order. The gradients are calculated with harder PAW data than usual, which can change the gradients at elements other than Bi by about a tenth.", "Spin–orbit coupling is left out, which can move the gradients at and beside In and Bi. In our tests it moved some heavy elements' by next to nothing, and Bi's in Bi₂Se₃ by over half."], "caution": "Some of these results are doubtful; see the notes after them.", "structure": {"cell": {"a": 4.766, "c": 10.588}, "sites": [["Sr", "2g", 0, 0.5, 0.2366], ["Pd", "1a", 0, 0, 0], ["Pd", "1b", 0.5, 0.5, 0], ["Pd", "2g", 0, 0.5, 0.6338], ["In", "1c", 0.5, 0.5, 0.5], ["In", "2g", 0, 0.5, 0.8845], ["Bi", "1d", 0, 0, 0.5]], "relaxed_in": "r²SCAN", "starting_structure": "a calculated one from the Alexandria database"}, "values": {"sites": {"Sr": {"Vzz_1e21_V_per_m2": -1.09, "asymmetry": 0.04, "isotope": "87Sr", "quadrupole_coupling_size_MHz": 8.07, "highest_NQR_line_MHz": 1.35}, "Pd1": {"Vzz_1e21_V_per_m2": 6.77, "asymmetry": 0.0, "isotope": "105Pd", "quadrupole_coupling_size_MHz": 108, "highest_NQR_line_MHz": 32.4}, "Pd2": {"Vzz_1e21_V_per_m2": 6.65, "asymmetry": 0.0, "isotope": "105Pd", "quadrupole_coupling_size_MHz": 106, "highest_NQR_line_MHz": 31.8}, "Pd3": {"Vzz_1e21_V_per_m2": 4.02, "asymmetry": 0.17, "isotope": "105Pd", "quadrupole_coupling_size_MHz": 64.2, "highest_NQR_line_MHz": 19.1}, "In1": {"Vzz_1e21_V_per_m2": -4.63, "asymmetry": 0.0, "isotope": "115In", "quadrupole_coupling_size_MHz": 86.4, "highest_NQR_line_MHz": 14.4}, "In2": {"Vzz_1e21_V_per_m2": -4.54, "asymmetry": 0.11, "isotope": "115In", "quadrupole_coupling_size_MHz": 84.7, "highest_NQR_line_MHz": 14.1}, "Bi": {"Vzz_1e21_V_per_m2": -29.3, "asymmetry": 0.0, "Vzz_axis": "along c", "isotope": "209Bi", "quadrupole_coupling_size_MHz": 299, "highest_NQR_line_MHz": 49.8}}}, "ground_state": {"method": "r²SCAN", "program": "our DFT code", "energy_above_hull_meV_per_atom": 100, "magnetic_order": "none"}, "notes_on_the_results": {"notes": ["By Löwdin's projections, Bi's p orbital along the axis of Vzz holds 1.21 electrons, and the two across it 1.05 each on average. These counts move charge from anions to cations, so they compare only between sites with like neighbours, and to about 0.03 electron. In our tests an imbalance of under 0.2 electron followed the gradient poorly.", "The gradient at Pd1, Pd2 and Pd3 is what is left of large parts that cancel. In our repeats of gradients over 0.3 × 10²¹ V/m² that passed our other checks, our DFT code's and VASP's sizes differed by over a quarter at 3 of 36 sites of Pd and 12 of 55 of Pt.", "At Sr, Pd1, Pd2, Pd3, In1 and In2, a coarser mesh of k-points may change the gradient by up to a quarter, or by 0.04 × 10²¹ V/m² where it is small."]}, "run_times": {"this_property": ["Our DFT code, r²SCAN single point with electric field gradients (10 atoms, 1,620 k-points, 800 eV cutoff): 88 s on 16 vCPUs (AMD EPYC).", "Our DFT code, r²SCAN single point with electric field gradients (10 atoms, 768 k-points, 800 eV cutoff): 2.8 min on 4 vCPUs (AMD EPYC).", "Our DFT code, r²SCAN single point (10 atoms, 384 k-points): 50 s on 4 vCPUs (AMD EPYC).", "Together these used 38 vCPU-minutes."]}}